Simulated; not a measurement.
{"formula": "Rb2(H3PO4)(SeO4)", "space_group": "Pc", "property": "relaxed structure and formation energy", "method": {"name": "r²SCAN", "program": "dft", "known_error": "On oxides and halides in our tests, it missed measured formation enthalpies by 0.07 eV per atom and volumes by 1% on average. Its competing phases and elements may have used one too. Put on one zero, their energies agreed within 0.13 meV per atom in nine of ten, but about one magnetic run in fifty ended in another state."}, "notes": ["The hull is built from a list of measured and predicted phases of these elements, in the same method. Most of those were relaxed by a learned potential and then loosely by DFT, which in a few left the potential's cell as it was.", "The formation energy leaves out zero-point energy, which matters with so much hydrogen.", "A label such as Rb1 counts that element's sites, in the structure's order.", "The gap in r²SCAN is typically 20 to 30% too narrow, by our tests."], "caution": "Some of these results are doubtful; see the notes after them.", "structure": {"cell": {"a": 7.478, "b": 7.7, "c": 9.683, "beta": 128.17}, "sites": [["Rb", "2a", 0, 0.0689, 0], ["Rb", "2a", 0.2165, 0.4373, 0.436], ["H", "2a", 0.5089, 0.3417, 0.8344], ["H", "2a", 0.6421, 0.2626, 0.2519], ["H", "2a", 0.7306, 0.2267, 0.6061], ["P", "2a", 0.762, 0.4449, 0.4727], ["Se", "2a", 0.469, 0.0626, 0.9695], ["O", "2a", 0.2641, 0.0791, 0.3829], ["O", "2a", 0.4327, 0.2181, 0.0687], ["O", "2a", 0.4662, 0.1527, 0.8125], ["O", "2a", 0.5202, 0.4756, 0.8333], ["O", "2a", 0.7202, 0.0285, 0.6138], ["O", "2a", 0.7846, 0.2935, 0.3761], ["O", "2a", 0.7589, 0.3571, 0.618], ["O", "2a", 0.9509, 0.4282, 0.0537]], "relaxed_in": "r²SCAN", "before_relaxation": {"source": "a calculated one from the Materials Project", "space_group": "Pc", "cell": {"a": 7.745, "b": 7.804, "c": 9.979, "beta": 128.77}, "sites": [["Rb", "2a", 0, 0.0643, 0], ["Rb", "2a", 0.2076, 0.4347, 0.4274], ["H", "2a", 0.5063, 0.3507, 0.8359], ["H", "2a", 0.6348, 0.2621, 0.2367], ["H", "2a", 0.7373, 0.2273, 0.5993], ["P", "2a", 0.7637, 0.4425, 0.4633], ["Se", "2a", 0.4696, 0.0632, 0.9677], ["O", "2a", 0.2639, 0.0761, 0.3854], ["O", "2a", 0.4422, 0.219, 0.0711], ["O", "2a", 0.4566, 0.157, 0.8097], ["O", "2a", 0.5203, 0.4823, 0.8309], ["O", "2a", 0.7179, 0.0315, 0.6066], ["O", "2a", 0.779, 0.2943, 0.3644], ["O", "2a", 0.779, 0.3551, 0.6143], ["O", "2a", 0.9433, 0.4271, 0.0368]]}}, "values": {"formation_energy_eV_per_atom": -1.608, "energy_above_hull_meV_per_atom": 0, "cohesive_energy_eV_per_atom": 4.08, "band_gap_eV": 5.13, "gap_is_direct": false, "least_direct_gap_eV": 5.22, "density_g_per_cm3": 3.12, "volume_Å3_per_atom": 14.61, "magnetic_order": "none", "dimensions_of_bonding": 3, "is_polar": true, "nearest_neighbours_Å": {"H–O": 1.02, "P–O": 1.48, "Se–O": 1.63, "Rb–O": 2.87}, "neighbours": {"Rb1": "9 O at 2.88 to 3.34 Å [1 more O at 3.69 Å]", "Rb2": "10 O at 2.87 to 3.63 Å [2 more O at 4.20 to 4.26 Å]", "H1": "1 O at 1.04 Å, facing 1 O at 1.48 Å (O–H···O 173°)", "H2 and H3": "1 O at 1.02 to 1.03 Å, facing 1 O at 1.51 to 1.53 Å (O–H···O 172 to 180°)", "P": "4 O (1 at 1.48 and 3 at 1.57 Å)", "Se": "4 O (1 at 1.63, 1 at 1.65 and 2 at 1.66 Å) [SeO₄ tetrahedron]", "O1": "1 Se at 1.63 Å and 3 Rb (1 at 2.87, 1 at 2.93 and 1 at 3.04 Å)", "O2 and O5": "1 H at 1.51 to 1.53 Å (bonded to another atom), 1 Se at 1.65 to 1.66 Å and 2 Rb at 2.96 to 3.09 Å", "O3": "1 H at 1.48 Å (bonded to another atom), 1 Se at 1.66 Å and 3 Rb (1 at 3.27, 1 at 3.34 and 1 at 3.63 Å)", "O4, O6 and O7": "1 H at 1.02 to 1.04 Å, 1 P at 1.57 Å and 2 Rb at 3.04 to 3.33 Å", "O8": "1 P at 1.48 Å and 3 Rb (1 at 2.88, 1 at 2.93 and 1 at 3.02 Å)"}, "shortest_distances_of_other_pairs_Å": {"Rb–P": 3.63, "Rb–Se": 3.7}, "lowest_mixture_of_other_formulas": [{"formula": "RbH2PO4", "space_group": "Fdd2", "share_of_atoms": 0.533, "formation_energy_eV_per_atom": -1.96, "structure_is_from": "the Materials Project"}, {"formula": "RbHSeO4", "space_group": "P2_12_12_1", "share_of_atoms": 0.467, "formation_energy_eV_per_atom": -1.194, "structure_is_from": "the Materials Project"}], "energy_above_that_mixture_meV_per_atom": -5}, "notes_on_the_results": {"notes": ["DFT reaches this structure both by itself and after a learned potential has taken the relaxation's first steps. No distortion of lower symmetry was looked for, except any that an order of spins or orbitals brings, so the crystal may be unstable against one.", "The formation energy is relative to bcc Rb, H₂ molecules, black P (measured enthalpies usually start from red P or else from white P, which lies higher), trigonal Se and O₂ molecules.", "Learned potentials relaxed some other structures of this formula and put them higher, and DFT didn't calculate them, so one may still be lower. The nearest is in space group P-1, and is estimated to lie about 5 meV per atom higher.", "The relaxed crystal is itself among the listed phases, one from the Materials Project, and the Materials Project or the COD lists a sample in its space group.", "No moments survive from a start with parallel spins.", "The band gap is indirect, from the zone-boundary point k = (0.5, 0, 0) to Γ. The least direct gap lies at Γ. Here k is in the reciprocal axes of the conventional cell."]}, "run_times": {"relaxation_and_ground_state": ["The learned potential PET-MAD, first guess at the structure, which DFT may not use (30 atoms): 18 s on 4 vCPUs (AMD EPYC).", "r²SCAN single point, 3 runs (30 atoms): from 14 s (3×3×3 k-mesh, spin-polarised) to 22 s (90 k-points) on 16 vCPUs (AMD EPYC), summing to 50 s.", "r²SCAN relaxation, 2 runs (30 atoms): 14 s (3×3×3 k-mesh, 6 steps) and 16 s (16 k-points, 7 steps) on 16 vCPUs (AMD EPYC).", "r²SCAN single point with band energies, 2 runs (30 atoms, 3×3×3 k-mesh): 19 s (bands at 27 k-points) and 35 s (bands at 81 k-points) on 16 vCPUs (AMD EPYC).", "Together these used 37 vCPU-minutes."]}}